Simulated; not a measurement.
{"material": "amorphous SiO₂/largely crystalline HfO₂ with an oxide layer of 75% Lu and 25% W", "family": "dipole layers between amorphous silica and largely crystalline hafnia", "design": {"dopant": "W", "codopant": "Lu", "share": 75}, "added_cations_1e14_per_cm2": {"Lu": 5.44, "W": 1.81}, "method": "Learned potentials made this structure. NEP89 quenched the two films, and PET-MAD relaxed them, and then, with every mass set to 25 u, melted the middle of the stack at 5000 K, held it at 3200 K for 4.5 ps, cooled it to 1400 K in 9 ps and then to 100 K, and relaxed it. r²SCAN at 500 eV (PAW, Γ point, dipole correction) then relaxed it for up to 12 steps, towards 0.12 eV/Å. Atoms tagged 0 stayed where the potentials put them, and those tagged 2 moved as one body. The undoped stacks' and crystalline oxides' values were calculated beforehand in the DFT code, with the same PAW files. A threshold shift is the vacuum step of a blank, which is the same stack with a layer of HfO₂, less this stack's.", "check_against_measurements": "This method missed its check: for six elements, differences between mean shifts were 0.32 V off, where 0.25 was allowed and predicting no change gives 0.44. That supports a large change's direction, and not its size. The other quantities are unchecked. No measured shift was compared for Lu. No measured shift was compared for W.", "limits": "There is no silicon channel, gate metal or fixed charge, and the layer was put at the interface by hand. The potentials have no explicit long-range electrostatics. PET-MAD's energies favour large dipoles more than r²SCAN's do, so it probably exaggerates differences between layers. The slab's free faces can set its gap. The melt's height is fixed by an assumed volume for each oxide, which the added thickness mostly repeats.", "note": "This is one small glass. Its step scatters from glass to glass by 0.6 to 1.2 V, depending on the layer, so only the mean of many is a prediction. A state's shares are as the DFT code divides it among the atoms, and another division would give other shares.", "zero_of_the_shifts": "The blank only adds HfO₂ to HfO₂, which should shift nothing, yet its vacuum step lies 0.26 ± 0.05 V from that of the stack with no layer, for an unknown cause. So the zero of these shifts is unsure by about that much, and those from the blank were mostly more negative than the measured ones. This layer's mean shift is negative from the blank and positive from the stack with no layer, so the calculation doesn't show which way it moves a threshold.", "threshold_shift_of_all_cells_V": {"mean": -0.104, "standard_error": 0.07, "cells": 127, "mean_from_the_stack_with_no_layer": 0.164}, "r2SCAN": {"vacuum_step_hafnia_less_silica_eV": -1.746, "slab_gap_eV": 3.137, "highest_filled_state_shares": {"Si": 0.03, "O": 0.94, "Hf": 0.0, "Lu": 0.03, "W": 0.0}, "lowest_empty_state_shares": {"Si": 0.01, "O": 0.42, "Hf": 0.01, "Lu": 0.03, "W": 0.54}, "threshold_shift_V": 0.327, "largest_force_left_eV_per_angstrom": 0.165, "dopants": {"Lu": {"effective_coordination_number": 5.42, "oxygen_bond_angstrom": 2.228, "share_of_its_oxygens_on_Si": 0.56, "share_of_its_oxygens_on_Hf": 0.44}, "W": {"effective_coordination_number": 4.26, "oxygen_bond_angstrom": 1.799, "share_of_its_oxygens_on_Si": 0.25, "share_of_its_oxygens_on_Hf": 0.12}}, "Si_O_Si_bridges": 39, "oxygens_on_one_Si": 18, "O_O_bonds": 0}, "structure_from_the_learned_potentials": {"cell_angstrom": [10.5, 10.5, 30.0], "elements": "Si O O Si Si Si Si O O Si Si O Si O O O O O O Si O O Si O O O O Si O Si O Si O O O O O O Si O O O Si O Si O Si Si O Si O Si Si O O Si O O O O O O O Si O Si O O O O O O O O O Hf Hf Hf O O O Hf O Hf O Hf O Hf Hf Hf O O O Hf O O Hf Hf O O Hf Hf O O O Hf O O Hf O O Hf O O O O O Hf Hf O O Hf O O Hf O O Hf Hf O O O O O O O O O O O Hf O O O O O O O Lu Lu W O O O O Lu Lu Lu O O W O O O O O Lu", "tags": "00011000001101010111011001100101111101110100111110001101111001001010101012121222221222212211211211212121112211121121212211221222211121121121112211111111111111111111111", "positions_angstrom": [[0.76, 0.581, 6.148], [4.452, 4.374, 8.314], [8.65, 3.185, 7.037], [8.787, 2.068, 12.636], [8.503, 3.451, 10.165], [4.683, 7.5, 6.848], [5.706, 1.906, 6.241], [0.191, 9.733, 6.855], [2.17, 0.05, 5.496], [8.631, 1.666, 6.448], [7.206, 5.865, 10.688], [4.093, 8.08, 10.739], [9.533, 9.768, 7.998], [7.83, 4.586, 17.396], [4.379, 6.017, 6.235], [7.115, 4.347, 10.162], [1.183, 1.844, 7.074], [1.819, 2.064, 11.569], [4.404, 6.083, 14.816], [5.63, 10.014, 14.716], [5.341, 3.475, 5.976], [5.89, 0.121, 9.85], [3.931, 4.815, 15.762], [3.704, 10.429, 7.751], [3.813, 7.754, 8.204], [4.203, 1.986, 12.564], [10.343, 7.979, 11.492], [9.352, 4.511, 7.641], [2.787, 3.875, 6.338], [9.176, 3.76, 17.347], [4.206, 8.718, 5.857], [4.759, 2.518, 13.996], [10.237, 9.87, 9.47], [9.9, 3.407, 18.825], [7.846, 9.674, 18.399], [6.203, 6.373, 11.844], [7.197, 1.58, 5.698], [7.819, 9.657, 10.887], [3.223, 4.406, 9.404], [5.18, 4.826, 16.8], [8.646, 0.603, 7.691], [3.702, 3.789, 10.808], [1.56, 3.396, 7.285], [2.054, 3.38, 8.83], [3.116, 7.502, 9.64], [0.124, 7.746, 16.622], [0.635, 9.056, 10.568], [3.38, 2.251, 11.196], [1.69, 8.256, 9.658], [7.62, 7.162, 7.996], [9.89, 1.242, 5.455], [4.726, 0.668, 8.781], [7.371, 0.658, 10.618], [9.013, 2.482, 14.149], [8.622, 8.436, 7.993], [1.066, 0.895, 12.407], [7.005, 6.948, 9.49], [3.748, 1.338, 9.908], [9.072, 3.366, 11.668], [9.582, 4.357, 9.237], [0.354, 4.46, 7.006], [1.418, 10.005, 11.645], [4.675, 0.869, 5.521], [4.265, 4.461, 6.69], [9.962, 0.994, 12.258], [3.661, 10.243, 6.126], [2.743, 5.907, 9.682], [8.454, 5.859, 7.412], [7.367, 1.395, 12.122], [5.608, 1.663, 7.858], [8.04, 1.923, 9.763], [6.298, 7.531, 7.109], [10.2, 1.608, 20.831], [6.58, 1.59, 24.543], [2.436, 6.895, 18.474], [5.141, 1.588, 23.017], [6.358, 8.519, 19.326], [10.397, 5.084, 23.013], [6.254, 10.337, 22.73], [9.024, 5.082, 24.481], [3.728, 6.844, 22.537], [10.392, 1.588, 23.014], [9.197, 2.203, 16.803], [5.139, 8.59, 23.022], [3.726, 10.342, 22.534], [7.727, 10.337, 24.115], [8.986, 3.328, 22.529], [3.561, 6.865, 20.282], [7.73, 6.836, 24.115], [7.73, 3.333, 24.113], [8.216, 6.262, 13.824], [9.707, 8.3, 13.929], [3.768, 8.594, 24.495], [8.072, 0.434, 16.837], [4.859, 5.184, 20.697], [8.98, 6.838, 22.53], [0.912, 1.729, 18.728], [9.003, 10.249, 20.328], [1.328, 8.589, 24.542], [2.506, 8.697, 20.318], [2.477, 6.838, 24.119], [6.031, 1.804, 19.255], [6.263, 3.336, 22.722], [4.957, 7.121, 18.534], [7.108, 10.146, 15.351], [3.441, 3.554, 20.353], [1.013, 3.336, 22.722], [6.585, 5.084, 24.542], [8.821, 3.175, 20.532], [2.409, 9.317, 17.314], [3.674, 3.378, 14.959], [2.479, 3.336, 24.116], [4.744, 3.35, 18.872], [10.342, 10.469, 18.764], [1.006, 6.838, 22.729], [2.426, 1.222, 19.893], [1.004, 10.339, 22.728], [6.139, 5.036, 18.54], [2.475, 10.339, 24.119], [9.02, 8.588, 24.485], [2.308, 5.281, 20.416], [3.708, 10.296, 20.455], [3.77, 1.589, 24.491], [3.735, 3.335, 22.533], [1.291, 5.246, 18.192], [6.255, 6.839, 22.731], [1.333, 5.086, 24.542], [10.391, 8.589, 23.015], [5.146, 5.086, 23.018], [9.642, 5.026, 20.962], [10.241, 8.565, 20.787], [7.081, 3.658, 19.734], [8.976, 10.339, 22.528], [2.008, 3.484, 18.821], [4.777, 1.661, 20.938], [6.58, 8.587, 24.545], [5.201, 10.316, 19.082], [7.737, 8.657, 20.741], [1.327, 1.592, 24.543], [7.699, 1.312, 20.315], [9.03, 6.869, 20.39], [0.004, 4.377, 16.607], [3.773, 5.087, 24.487], [9.02, 1.583, 24.488], [5.645, 9.354, 13.273], [5.984, 3.522, 13.827], [1.481, 1.077, 13.996], [9.977, 10.42, 15.805], [6.22, 5.551, 13.822], [0.991, 8.535, 18.771], [9.597, 6.731, 12.721], [10.375, 6.564, 18.924], [2.588, 5.367, 16.508], [1.55, 1.572, 16.843], [7.345, 6.602, 19.281], [0.276, 2.453, 15.276], [3.608, 7.583, 16.736], [5.951, 8.649, 11.371], [6.653, 1.604, 17.417], [0.357, 5.679, 13.166], [0.208, 8.867, 15.288], [4.619, 9.256, 15.758], [4.865, 1.052, 14.796], [8.726, 6.036, 11.228], [4.99, 8.48, 20.895], [1.904, 8.945, 14.76], [2.855, 0.213, 15.762]]}, "structure_after_r2SCAN": {"cell_angstrom": [10.5, 10.5, 30.0], "elements": "Si O O Si Si Si Si O O Si Si O Si O O O O O O Si O O Si O O O O Si O Si O Si O O O O O O Si O O O Si O Si O Si Si O Si O Si Si O O Si O O O O O O O Si O Si O O O O O O O O O Hf Hf Hf O O O Hf O Hf O Hf O Hf Hf Hf O O O Hf O O Hf Hf O O Hf Hf O O O Hf O O Hf O O Hf O O O O O Hf Hf O O Hf O O Hf O O Hf Hf O O O O O O O O O O O Hf O O O O O O O Lu Lu W O O O O Lu Lu Lu O O W O O O O O Lu", "tags": "00011000001101010111011001100101111101110100111110001101111001001010101012121222221222212211211211212121112211121121212211221222211121121121112211111111111111111111111", "positions_angstrom": [[0.76, 0.581, 6.148], [4.452, 4.374, 8.314], [8.65, 3.185, 7.037], [8.788, 2.04, 12.642], [8.511, 3.428, 10.16], [4.683, 7.5, 6.848], [5.706, 1.906, 6.241], [0.191, 9.733, 6.855], [2.17, 0.05, 5.496], [8.631, 1.666, 6.448], [7.198, 5.815, 10.696], [4.058, 8.058, 10.751], [9.533, 9.768, 7.998], [8.036, 4.711, 17.008], [4.379, 6.017, 6.235], [7.109, 4.304, 10.152], [1.183, 1.844, 7.074], [1.848, 2.056, 11.533], [4.24, 6.124, 14.589], [5.855, 10.038, 14.628], [5.341, 3.475, 5.976], [5.881, 0.121, 9.851], [4.032, 4.806, 15.557], [3.704, 10.429, 7.751], [3.813, 7.754, 8.204], [4.286, 1.944, 12.472], [10.343, 7.899, 11.318], [9.352, 4.511, 7.641], [2.787, 3.875, 6.338], [9.397, 3.911, 17.074], [4.206, 8.718, 5.857], [4.934, 2.53, 13.836], [10.241, 9.91, 9.452], [10.06, 3.749, 18.601], [7.817, 9.756, 18.155], [6.223, 6.342, 11.861], [7.197, 1.58, 5.698], [7.842, 9.627, 10.82], [3.216, 4.413, 9.394], [5.534, 4.895, 16.233], [8.646, 0.603, 7.691], [3.704, 3.803, 10.8], [1.56, 3.396, 7.285], [2.054, 3.38, 8.83], [3.106, 7.494, 9.623], [0.094, 8.015, 16.453], [0.641, 9.027, 10.475], [3.408, 2.259, 11.156], [1.695, 8.268, 9.545], [7.62, 7.162, 7.996], [9.89, 1.242, 5.455], [4.726, 0.668, 8.781], [7.374, 0.628, 10.601], [8.974, 2.464, 14.163], [8.622, 8.436, 7.993], [1.128, 0.843, 12.32], [7.019, 6.915, 9.499], [3.736, 1.353, 9.867], [9.084, 3.324, 11.663], [9.582, 4.357, 9.237], [0.354, 4.46, 7.006], [1.419, 9.948, 11.572], [4.675, 0.869, 5.521], [4.265, 4.461, 6.69], [10.027, 1.009, 12.323], [3.661, 10.243, 6.126], [2.722, 5.907, 9.669], [8.454, 5.859, 7.412], [7.395, 1.333, 12.12], [5.608, 1.663, 7.858], [8.051, 1.898, 9.762], [6.298, 7.531, 7.109], [10.199, 1.716, 20.483], [6.567, 1.715, 24.232], [2.46, 7.047, 18.156], [5.129, 1.714, 22.706], [6.381, 8.578, 18.995], [10.385, 5.209, 22.702], [6.242, 10.462, 22.419], [9.012, 5.208, 24.17], [3.716, 6.969, 22.227], [10.379, 1.713, 22.703], [9.509, 2.284, 16.772], [5.127, 8.715, 22.712], [3.714, 10.467, 22.224], [7.715, 10.462, 23.804], [8.974, 3.453, 22.219], [3.633, 6.984, 19.932], [7.717, 6.961, 23.804], [7.718, 3.458, 23.802], [8.273, 6.432, 13.803], [9.956, 8.367, 13.739], [3.756, 8.719, 24.184], [8.35, 0.5, 16.664], [4.902, 5.296, 20.501], [8.967, 6.963, 22.22], [0.895, 1.805, 18.376], [8.944, 10.354, 20.01], [1.315, 8.714, 24.231], [2.555, 8.694, 20.135], [2.465, 6.963, 23.809], [6.098, 1.903, 18.897], [6.25, 3.462, 22.411], [5.033, 7.112, 18.204], [7.35, 10.14, 15.222], [3.64, 3.715, 20.068], [1.001, 3.461, 22.411], [6.573, 5.209, 24.232], [8.888, 3.31, 20.218], [2.502, 9.46, 17.103], [3.809, 3.347, 14.792], [2.466, 3.461, 23.805], [4.879, 3.539, 18.481], [10.154, 10.592, 18.324], [0.994, 6.963, 22.418], [2.207, 0.778, 19.382], [0.992, 10.464, 22.418], [6.337, 5.138, 18.094], [2.462, 10.464, 23.808], [9.008, 8.713, 24.174], [2.375, 5.401, 20.037], [3.728, 10.351, 20.123], [3.758, 1.714, 24.18], [3.723, 3.46, 22.223], [1.415, 5.284, 18.111], [6.242, 6.964, 22.421], [1.321, 5.211, 24.231], [10.379, 8.714, 22.704], [5.134, 5.211, 22.707], [9.668, 5.163, 20.691], [10.245, 8.743, 20.48], [7.186, 3.791, 19.356], [8.964, 10.464, 22.217], [2.099, 3.401, 18.761], [4.66, 1.815, 20.544], [6.568, 8.712, 24.234], [5.254, 10.441, 18.779], [7.725, 8.74, 20.449], [1.315, 1.717, 24.233], [7.674, 1.457, 20.082], [9.085, 6.997, 20.076], [0.231, 4.452, 16.321], [3.761, 5.212, 24.176], [9.008, 1.708, 24.177], [5.771, 9.337, 13.208], [6.114, 3.569, 13.611], [1.662, 0.941, 13.874], [10.17, 10.62, 15.477], [6.297, 5.597, 13.928], [1.07, 8.722, 18.551], [9.646, 6.735, 12.643], [10.486, 6.695, 18.695], [2.849, 5.208, 16.562], [1.737, 1.684, 16.584], [7.451, 6.704, 18.916], [0.409, 2.435, 15.038], [3.577, 7.661, 16.361], [5.977, 8.575, 11.306], [6.913, 1.723, 17.152], [0.371, 5.643, 13.094], [0.416, 9.02, 15.076], [4.833, 9.315, 15.689], [5.124, 1.093, 14.673], [8.718, 5.954, 11.239], [5.03, 8.577, 20.56], [2.16, 8.833, 14.684], [3.07, 0.306, 15.585]]}, "run_times": ["melt and quench of 2 cells with the learned potential PET-MAD, 64 runs (167 atoms): 3,317 to 6,830 s each on 4 vCPUs (AMD EPYC).", "r²SCAN relaxation, 128 runs (167 atoms): 148 to 882 s each on 16 vCPUs (AMD EPYC, Intel Xeon).", "HSE06 single point, 4 runs (167 atoms): 535 to 853 s each on 16 vCPUs (AMD EPYC, Intel Xeon)."]}